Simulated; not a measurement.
{"formula": "Cs3Sm3NpS8", "space_group": "R-3m", "property": "relaxed structure and formation energy", "method": {"name": "r²SCAN+rVV10", "program": "Our DFT code, and our DFT code for spin–orbit coupling", "known_error": "On compounds of Pa to Cm in our tests, with or without rVV10, it missed over 50 measured formation enthalpies by 0.07 to 0.08 eV per atom and 147 volumes by 2.2% on average."}, "notes": ["A learned potential took the relaxation's first steps, and DFT finished it. No distortion of lower symmetry was looked for, except any that an order of spins or orbitals brings, so the crystal may be unstable against one.", "The values with spin–orbit coupling rest on a further run, with no atom moved and the spins started along c. All the others leave it out. With Pa to Cm we haven't tested the coupling's effect on the formation energy against measurement, and it can differ much between functionals and between programs.", "The hull is built from a list of measured and predicted phases of these elements, in the same method. Most of those were relaxed by a learned potential and then loosely by DFT, which in a few left the potential's cell as it was.", "A label such as S1 counts that element's sites, in the structure's order.", "Our list of phases has no other structure of this formula, so none was compared.", "Sm is calculated as trivalent, with its 4f electrons held in the core, so their moment and levels are left out. Its PAW file is pslibrary's, regenerated with an added f projector that was set by agreement with VASP.", "A partly filled 5f shell has several states in r²SCAN, and a calculation can end in one that is up to 0.1 eV per atom above the lowest, with another gap and another ranking of the magnetic orders.", "The moments on neptunium are the spins alone, without the orbital moment, which opposes the spin and is usually as large or larger. The real moments on neptunium, and their order, may be quite different, or they may vanish.", "Neptunium has no stable isotope, so this crystal is radioactive.", "With spin–orbit coupling a gap in r²SCAN+rVV10 is usually too narrow, so it needn't be nearer the real one than the gap without.", "r²SCAN+rVV10 can choose the wrong magnetic order, or give one to a crystal that really has none."], "structure": {"cell": {"a": 8.194, "c": 24.44}, "sites": [["Cs", "9d", 0.5, 0, 0.5], ["Sm", "9e", 0.5, 0, 0], ["Np", "3a", 0, 0, 0], ["S", "6c", 0, 0, 0.2718], ["S", "18h", 0.1613, 0.8387, 0.06]], "relaxed_in": "r²SCAN+rVV10", "before_relaxation": {"source": "a calculated one from the Alexandria database", "space_group": "R-3m", "cell": {"a": 8.279, "c": 24.64}, "sites": [["Cs", "9d", 0.5, 0, 0.5], ["Sm", "9e", 0.5, 0, 0], ["Np", "3a", 0, 0, 0], ["S", "6c", 0, 0, 0.2723], ["S", "18h", 0.1607, 0.8393, 0.0591]]}}, "values": {"formation_energy_eV_per_atom": -2.095, "energy_above_hull_meV_per_atom": 0, "band_gap_eV": 1.47, "gap_is_direct": false, "least_direct_gap_eV": 1.59, "density_g_per_cm3": 4.71, "volume_Å3_per_atom": 31.58, "magnetic_order_without_4f_moments": "antiferromagnetic", "kind_of_order_is_decided_in_this_method": true, "net_moment_without_4f_moments_μB_per_formula_unit": 0.0, "formation_energy_with_spin_orbit_eV_per_atom": -2.094, "band_gap_with_spin_orbit_eV": 1.3, "dimensions_of_bonding": 3, "is_polar": false, "nearest_neighbours_Å": {"Np–S": 2.72, "Sm–S": 2.8, "Cs–S": 3.49}, "neighbours": {"Cs": "6 S (2 at 3.49 and 4 at 3.50 Å)", "Sm": "6 S (2 at 2.80 and 4 at 2.82 Å) [SmS₆ octahedron, angles 83 to 97°]", "Np": "6 S at 2.72 Å [NpS₆ octahedron, angles 86 to 94°]", "S1": "3 Sm at 2.80 Å and 3 Cs at 3.49 Å", "S2": "1 Np at 2.72 Å, 2 Sm at 2.82 Å and 2 Cs at 3.50 Å"}, "lowest_mixture_of_other_formulas": [{"formula": "CsSmS2", "space_group": "P6_3/mmc", "share_of_atoms": 0.765, "formation_energy_eV_per_atom": -2.155, "structure_is_by_analogy": true}, {"formula": "Np3S5", "space_group": "Pnma", "share_of_atoms": 0.132, "formation_energy_eV_per_atom": -2.07, "structure_is_from": "the Materials Project"}, {"formula": "CsNp2S6", "space_group": "Immm", "share_of_atoms": 0.078, "formation_energy_eV_per_atom": -1.539, "structure_is_by_analogy": true}, {"formula": "Sm10S19", "space_group": "P4_2/n", "share_of_atoms": 0.025, "formation_energy_eV_per_atom": -2.139, "structure_is_from": "the Materials Project"}], "energy_above_that_mixture_meV_per_atom": 0}, "notes_on_the_results": {"notes": ["Through its 6 S, Sm shares edges with 4 Sm and 2 Np. Through its 6 S, Np shares edges with 6 Sm. That count leaves out Cs.", "The formation energy is relative to bcc Cs, rhombohedral Sm (with weak antiferromagnetic 5d moments in r²SCAN+rVV10; another order or stacking of that metal may lie slightly lower), α-Np and orthorhombic S₈.", "Formation energies here have false steps from one lanthanide to the next. The energy above the hull mostly cancels these steps. These calculations overstate the lanthanides' contraction. In our r²SCAN tests against measured cells, insulators' volumes were typically 2% too large with Pr or Nd and 1 to 2% too small with Dy to Tm, against 0.5% too large with Y, La or Lu. Sm's empty 4f level may really lie below the conduction band, and narrow the gap.", "Its gap is called direct or indirect in the zone of the magnetic cell, which is twice as large as the crystal's primitive cell and folds its bands. r²SCAN puts the filled 5f levels of neptunium too high and the empty ones too low, so the real gap may be much wider than r²SCAN's.", "The earlier builds can't add it with PAW files that hold 4f electrons in the core. The runs started from the ground state's moments, but not from its filling of the f orbitals, and may have ended in another. The two runs' gaps are 1.38 eV with the coupling and 1.55 eV without it, and the gap that is given adds that change to the ground state's own. The run with the coupling was started afresh, and also from the state without it. The starts ended within 0.1 meV per atom of each other, and the first is given."]}, "run_times": {"relaxation_and_ground_state": ["The learned potential PET-OMat, first guess at the structure, which DFT may not use (15 atoms): 8 s on 4 vCPUs (Intel Xeon).", "Our DFT code, r²SCAN+rVV10 single point, 2 runs (15 atoms, spin-polarised): 66 s (50 k-points, light settings) and 83 s (25 k-points) on 4 vCPUs (Intel Xeon).", "Our DFT code, r²SCAN+rVV10 single point, 10 runs (spin-polarised): from 30 s (15 atoms, 100 k-points, light settings) to 6.3 min (15 atoms, 96 k-points) on 16 vCPUs (Intel Xeon), summing to 21 min.", "Our DFT code, r²SCAN+rVV10 relaxation, 3 runs (spin-polarised): from 2.0 min (15 atoms, 108 k-points, 6 steps) to 3.0 min (30 atoms, 12 k-points, 4 steps) on 16 vCPUs (Intel Xeon), summing to 7.2 min.", "Our DFT code, r²SCAN+rVV10 single point with band energies, 2 runs (30 atoms, 48 k-points, spin-polarised): 3.9 min (bands at 40 k-points) and 3.9 min (bands at 50 k-points) on 16 vCPUs (Intel Xeon).", "Our DFT code, r²SCAN+rVV10 single point with band energies (30 atoms, 8 k-points, bands at 13 k-points, spin-polarised): 41 s on 16 vCPUs (Intel Xeon).", "Our DFT code, r²SCAN+rVV10+SOC single point with band energies, 2 runs (30 atoms, 8 k-points, bands at 13 k-points, with a search for the band edges over many further k-points): 3.5 min (after an SCF without the coupling) and 5.2 min on 16 vCPUs (Intel Xeon).", "Together these used 12 vCPU-hours."]}}